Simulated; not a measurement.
{"fragment": "Hf(HCl)Cp(NH)", "formula": "HfC5H7NCl", "abbreviations": {"Cp": "cyclopentadienyl, C5H5"}, "face": "HfN(100)", "about": "Part of a network of reactions for the thermal atomic layer deposition of HfN on itself. The slab was cut from the crystal at rev-vdW-DF2's lattice (a = 4.529 Å), and is 6.9 Å thick, with its lowest 50% of atoms held and Hf and N outermost. In rev-vdW-DF2 it had the lowest surface energy of 6 endings with the film's own formula, of 6 low-index faces that aren't polar, each in its smallest cell. In rev-vdW-DF2's tests of this slab with Cl, CO and an adatom, a finer k-mesh than the energies' moved an energy of adsorption by up to 0.02 eV (1.1%), a wider cell (where the site was the same) by 0.01 eV (0.6%), and more held layers by 0.07 eV (3.0%), where the percentages are of those energies' mean size. Its low work function can bring the program's warning of density in the vacuum, but 7.5 Å more vacuum moved the energies of NH₃, NH₂ and Br by at most 0.001 eV (0.1% of their binding). Vibrations are taken on a rigid slab, so by the reduced mass the stretch of a bond to one of its N, other than H's, can be a quarter or more too low.", "method": "Plane-wave PAW DFT. rev-vdW-DF2 made the structures and vibrations, from starts that learned potentials proposed, and r²SCAN+rVV10, optB88-vdW and RPBE are single points on those structures. optB88-vdW is close kin to rev-vdW-DF2, so their agreement shows little, and RPBE has no dispersion, so it binds large fragments too weakly. A star marks what is adsorbed. Each fragment is alone in its cell on a clean face, where a film that grows is crowded and rough. Energies are electronic, with no zero-point energy unless they say so. The slab is Hf40N40, with its lowest 40 atoms held, in a cell of 1.03 nm² by 25 Å, with a dipole correction. Its k-mesh is 2×2 shifted for structures and 3×3 for energies, which are extrapolated from a Gaussian smearing of 0.2 eV. Each energy had a search for lower electronic states. rev-vdW-DF2's also tested for a magnet, and the other methods have spin only where it found one. Free molecules and solids were relaxed in rev-vdW-DF2 too, in cells and meshes of their own, and each method has one cutoff for them and the slab. Atoms count as bonded within 1.22 times the sum of their covalent radii plus 0.1 Å, and hollows of different stacking aren't told apart. Wavenumbers are with the slab held still, so by the reduced mass the stretch of a bond to one of its atoms is too low, by up to about half where that atom is much the lighter.", "search": "The learned potential PET-MAD relaxed 112 starts, which were made by docking it at random sites. It then tried 96 changes to the lowest. Another learned potential relaxed 144 more starts. DFT relaxed 2 of the proposed structures.", "known_errors": ["Against 9 binding energies of H, O and small molecules on Ru, Rh and Ir, derived from measurements, the mean absolute error was 0.33 eV (29% of the mean size) in rev-vdW-DF2, 0.49 (43%) in r²SCAN+rVV10, 0.33 (29%) in optB88-vdW and 0.29 (25%) in RPBE. In rev-vdW-DF2, all of them were too strong. RPBE's error is mostly that of NH₃ and two alkanes, which it binds too weakly or not at all. In rev-vdW-DF2, 7 differences between them of over 0.2 eV (0.61 on average) were 25% off, and 100% had the right sign. So rev-vdW-DF2 missed our pass mark (0.2 eV and 25%, with differences under 50% off and 85% right in sign). Trends between faces are barely tested. No measured case had a halogen, a precursor or a large ligand, or was on Mo or a compound.", "In all 26 whole reactions that were checked against tabulated enthalpies (of metal halides, carbonyls and RuO₄), all four methods put the way from the gaseous precursor to the film too far uphill, by a mean 1.6 to 1.9 eV a molecule (47% to 57% of the mean size). Their spread doesn't show this error, and how it's shared among the steps is unknown.", "A random 75 early fragments were searched again, about three times as hard and from another seed. In rev-vdW-DF2 that found a state over 0.1 eV lower (3% of a mean formation energy) in 6 of them, by at most 0.8 eV. The larger ones among them had had about 50 to 65 starts on PET-MAD, where later ones have 112."], "first_starts_that_became_something_else_on_PET-MAD": {"HfCp(NH)Cl* + H*": 51, "Hf(NH2)CpCl*": 14, "Hf(CpH)(NH)Cl*": 14, "HfHCp(NH)Cl*": 7, "others": 13}, "formation_energy_eV": {"reaction": "Hf(solid) + 5 CH4(g) + HCl(g) + NH3(g) → Hf(HCl)Cp(NH)* + 8.5 H2(g)", "rev-vdW-DF2": 3.39, "r²SCAN+rVV10": 3.72, "optB88-vdW": 3.09, "RPBE": 5.78, "range": "2.69 eV, 67% of their mean size (0.63 eV without RPBE)", "signs": "agree"}, "in_rev-vdW-DF2": {"bonded": "Hf to 4 Hf and 1 N; C to 1 Hf; N to 2 Hf", "bonds_to_the_slab_Å": {"Hf1–N(s)": [2.23], "Hf1–Hf(s)": [3.06, 3.11, 3.26, 3.3], "C8–Hf(s)": [2.71], "N14–Hf(s)": [2.32, 2.42]}, "own_bonds_Å": {"Hf1–C2": 2.54, "Hf1–C4": 2.59, "C2–C4": 1.42, "Hf1–C6": 2.54, "C4–C6": 1.41, "Hf1–C8": 2.42, "C6–C8": 1.44, "Hf1–C10": 2.43, "C2–C10": 1.42, "C8–C10": 1.45, "Hf1–Cl12": 2.59, "Cl12–H13": 1.41, "Hf1–N14": 2.03}, "bader_charge_e": -0.57, "bader_charges_e": {"Hf1": 1.65, "C2": -0.15, "C4": -0.12, "C6": -0.15, "C8": -0.33, "C10": -0.17, "Cl12": -0.44, "N14": -1.47}, "work_function_eV": {"clean": 2.87, "with_it": 2.97}, "d_band_centre_of_the_bonded_atoms_when_clean_eV": 1.44, "largest_move_of_a_slab_atom_Å": 0.21, "wavenumbers_cm-1": "41 50 68 85 91 103 116 134 166 201 246 260 279 358 376 571 590 592 613 669 697 722 751 787 808 825 865 876 962 986 1035 1048 1094 1223 1309 1349 1398 1414 1567 2953 3121 3127 3135 3146 3383", "structure_Å": "Hf1 0.00 0.00 2.16; C2 1.12 0.49 4.39; H3 1.33 -0.33 5.07; C4 -0.03 1.32 4.39; H5 -0.87 1.24 5.08; C6 0.07 2.25 3.34; H7 -0.66 3.02 3.09; C8 1.30 1.99 2.63; H9 1.82 2.74 2.01; C10 1.95 0.90 3.31; H11 2.92 0.49 3.05; Cl12 -2.26 -0.75 3.18; H13 -2.20 -1.57 4.33; N14 0.58 -1.91 1.83; H15 0.90 -2.72 2.37; Hf(s) 2.10 -1.37 0.02; Hf(s) -0.83 -2.32 0.03; Hf(s) 1.18 1.80 -0.08; Hf(s) -1.99 0.75 -0.04; N(s) 0.09 -0.20 -0.06"}, "doubts": ["Some of these results are doubtful; see the notes after them."], "notes_on_the_results": {"doubts": ["In DFT 1 of its 2 starts didn't stay whole, and the lowest of those became HfHCp(NH)* + Cl*, so this minimum may be a high and short-lived one, whose energy is no guide to how strongly the face binds it."]}, "run_times": ["a search for a fragment's poses with the learned potential PET-MAD (95 atoms): 1,144 s on 16 vCPUs (AMD EPYC).", "relaxations with a learned potential, and not DFT (95 atoms): 27 s on one shared H100.", "rev-vdW-DF2 relaxation of a slab, 3 runs (80 to 95 atoms): 41 to 409 s each on 16 vCPUs (AMD EPYC).", "rev-vdW-DF2 single point on a slab, with a search for lower electronic states, 3 runs (80 to 95 atoms): 50 to 641 s each on 16 vCPUs (AMD EPYC, Intel Xeon).", "r²SCAN+rVV10 single point on a slab, with a search for lower electronic states, 2 runs (80 to 95 atoms): 185 to 237 s each on 16 vCPUs (AMD EPYC).", "optB88-vdW single point on a slab, with a search for lower electronic states, 2 runs (80 to 95 atoms): 68 to 112 s each on 16 vCPUs (AMD EPYC).", "RPBE single point on a slab, with a search for lower electronic states, 2 runs (80 to 95 atoms): 60 to 67 s each on 16 vCPUs (AMD EPYC, Intel Xeon).", "rev-vdW-DF2 force constants of an adsorbate by finite differences in the DFT code, 3 runs (95 atoms): 511 to 891 s each on 16 vCPUs (AMD EPYC)."]}